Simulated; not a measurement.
{"material": "an amorphous solid of 20.0% Ge, 8.0% Se, 72.0% Te by atoms", "nominal_atomic_percent": {"Ge": 20.0, "Se": 8.0, "Te": 72.0}, "how_its_cells_were_made": "A learned potential (a NEP) cooled 6 melts of about 100 atoms (starting temperature 1200 K) at 0.7 K/ps, under 0.3 GPa, and another, PET-MAD, annealed them. VASP, in r²SCAN+rVV10 without spin, then relaxed each glass's atoms and volume at 0 K. The melts were cooled under a load, which was chosen to bring six trial glasses near their measured densities. So fast a quench leaves more disorder than a real glass has, and the composition may really crystallise or unmix.", "cell": "Number 4 of 6. One cell's values scatter about the glass's.", "atoms_in_the_cell": {"Ge": 20, "Se": 8, "Te": 72}, "structure": {"method": "A learned potential's quench, last relaxed in r²SCAN+rVV10 by our DFT code.", "cubic_cell_side_angstrom": 15.191, "positions_angstrom": {"Ge": [[13.69, 13.29, 9.26], [7.89, 8.34, 1.53], [0.11, 9.19, 12.01], [9.44, 7.39, 12.51], [12.91, 5.8, 1.06], [12.33, 1.82, 11.48], [11.5, 14.92, 2.41], [0.64, 3.08, 10.47], [6.44, 2.52, 5.46], [11.38, 14.16, 9.6], [4.8, 5.75, 4.78], [3.26, 12.66, 0.3], [3.47, 9.93, 11.81], [11.08, 5.04, 9.14], [3.44, 2.4, 7.68], [5.57, 9.05, 5.02], [4.79, 0.63, 0.07], [6.29, 13.09, 13.32], [10.1, 3.35, 6.18], [12.84, 3.14, 3.58]], "Se": [[14.69, 1.58, 11.93], [12.17, 2.25, 5.71], [10.43, 5.6, 6.7], [4.65, 3.41, 4.14], [5.1, 15.12, 13.01], [4.8, 13.98, 1.57], [1.4, 9.03, 10.07], [1.69, 10.01, 13.56]], "Te": [[0.22, 11.87, 6.03], [9.96, 9.04, 8.79], [12.02, 1.43, 8.83], [9.65, 9.62, 0.05], [14.76, 3.81, 8.24], [11.42, 11.74, 6.19], [10.42, 5.5, 0.4], [0.11, 0.21, 2.14], [11.3, 3.9, 12.44], [12.27, 7.53, 9.44], [2.96, 1.95, 10.31], [9.21, 11.71, 4.29], [0.46, 6.47, 8.9], [11.69, 9.12, 1.96], [7.42, 14.74, 9.62], [13.88, 10.94, 8.2], [6.53, 3.6, 7.82], [8.61, 0.9, 14.29], [11.22, 8.95, 5.72], [7.15, 6.76, 5.29], [3.17, 6.13, 6.85], [7.16, 10.44, 6.9], [14.62, 0.24, 7.98], [11.09, 14.77, 12.11], [1.92, 11.05, 1.89], [13.75, 8.19, 0.25], [5.24, 4.71, 12.16], [14.38, 12.47, 0.74], [2.22, 12.99, 3.91], [12.95, 11.62, 3.0], [6.1, 15.11, 5.5], [14.86, 13.02, 11.59], [14.37, 3.96, 15.08], [5.15, 9.54, 8.64], [6.83, 2.02, 0.92], [11.37, 2.24, 1.61], [8.64, 2.83, 4.09], [13.66, 7.95, 6.63], [6.45, 10.14, 2.7], [0.19, 2.55, 3.69], [8.49, 13.36, 14.71], [2.39, 1.67, 0.02], [6.26, 12.34, 10.73], [4.93, 11.05, 14.27], [13.26, 10.83, 12.02], [8.94, 2.29, 8.37], [8.72, 6.14, 10.12], [1.06, 6.28, 3.57], [4.96, 6.77, 8.82], [7.16, 8.82, 12.4], [3.65, 7.24, 2.95], [6.59, 6.29, 0.59], [1.61, 14.03, 14.11], [8.96, 6.3, 2.83], [2.02, 0.26, 6.56], [8.01, 4.23, 12.12], [9.38, 13.14, 8.25], [12.91, 5.75, 3.7], [9.61, 10.01, 11.42], [4.22, 11.87, 5.43], [3.34, 4.15, 1.14], [4.89, 7.04, 13.64], [4.56, 15.0, 7.78], [1.37, 5.54, 11.52], [1.48, 5.54, 14.89], [13.47, 14.4, 4.07], [14.3, 6.85, 12.74], [11.94, 13.81, 0.07], [9.31, 14.45, 3.84], [3.5, 12.53, 10.74], [2.46, 10.54, 7.19], [14.97, 8.69, 4.06]]}}, "density": {"method": "The volume that VASP's r²SCAN+rVV10 gave after the learned potential's quench.", "known_error": "It was about 4% under the measured density in 32 chalcogenide glasses and films.", "g_per_cm3": 5.34}, "thermal_conductivity": {"method": "Calculated by the harmonic theory of Allen and Feldman, in r²SCAN+rVV10 without spin, by our plane-wave PAW DFT code. That relaxed the cell's atoms again at its volume, to 0.003 eV/Å, and found its force constants by perturbation theory, at 300 eV and Γ. They were interpolated to 4×4×4 wavevectors. The long-ranged forces of the Born charges are left out in this cell, where the filled and empty levels at that k-point, which may be a defect's, lie within 0.5 eV, and the levels there are smeared by 0.05 eV. A mode's diffusivity sums its couplings to the others by the heat flux, and we gave that sum's delta function a Gaussian's standard deviation of 0.28 meV, which is four spacings of the lower half of the modes. The modes have Bose–Einstein statistics, and the structure is frozen at every temperature. Anharmonicity, the long free paths of sound waves, any electrons' heat and a film's interfaces are left out.", "known_error": "It usually reads low, and it failed its check on changes. For about 35 chalcogenide glasses and films at room temperature, it gave a median of about 0.75 of the measured value, and 0.6 to 1.15 for eight in ten. Most bulk selenides read about 0.7, as did Ge₂Sb₂Te₅, the best-measured film, while one laboratory's films and two Te-rich glasses mostly read high. It followed the changes among bulk Ge–Ga–Se glasses, but among like tellurides it did worse than assuming none. Other temperatures are unchecked, and many such glasses soften or crystallise below 600 K.", "at_300_k_w_per_m_k": 0.124, "along_x_y_and_z_at_300_k_w_per_m_k": [0.134, 0.119, 0.119], "by_temperature_w_per_m_k": {"100 K": 0.118, "150 K": 0.121, "200 K": 0.123, "250 K": 0.123, "300 K": 0.124, "400 K": 0.124, "500 K": 0.124, "600 K": 0.124}}, "run_times": ["r²SCAN+rVV10 relaxation, perturbation theory and Allen–Feldman sums in our DFT code (100 atoms): 3,507 s on 16 vCPUs (AMD EPYC)."]}